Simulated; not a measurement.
{"title": "The resistivity that dilute As adds to Ir", "method": "Plane-wave PAW DFT in our DFT code, at 570 eV with a Fermi–Dirac smearing of 0.1 eV. In a small cell of 64 sites, r²SCAN relaxed each defect from one or more shaken starts with no symmetry, and the lowest end was searched for lower electronic and magnetic states in each functional but LAK, which is run without spin, and only where r²SCAN finds no moment. A moment that gains under 0.01 eV is dropped. That form, and up to two within 0.2 eV of it, were then relaxed with their symmetry held in a large cell of 216 sites at the crystal's own lattice, which chose between them. The resistivity is that of a lone defect in the infinite metal, to all orders in the large cell's self-consistent potential (on 4×4×4 k-points), and is averaged over its equivalent sites and orientations. One at.% is one defect for each 100 of the crystal's atoms. PBEsol, RPBE and LAK take the same structure, scaled to their own volume of the crystal. It's the cold, dilute limit, with no phonons, clusters or Kondo effect, and with no spin–orbit coupling unless that is named.", "our tests": "In our r²SCAN tests on about ten symmetric defects in six good metals, a denser mesh or a smearing of 0.04 eV changed the resistivity by at most 2%, and a cell of half the size by at most 4% (or 5% for one very weak scatterer). On 28 impurities' places, about twice as many fresh starts of the same kinds found nothing lower by more than about 0.01 eV, but other kinds of start often did. The functionals' spread is no bound on the error. Where H, B, C, N, O, F, P, S, Cl or Ar stands for a host atom, it was also searched from farther off that site. That found a lower form or pair at about one site in five, as their records say. Other guests had that search only in a few roomy hosts. About 600 of the searched sites also had a wider search in VASP, which led to a still lower form or pair at about 4% of them, so some of the rest probably have one too.", "lab check": "This method passed its lab check on elemental metals. The main method differed from the measured residual resistivities of 67 solutes and vacancies, in 12 elemental metals, by 30% on average, where our limit for passing is 35%. The 6 vacancies were off by a factor of 1.6 on average (5 too high), and the 12 solutes in cobalt by a factor of 1.6 on average (11 too low). The worst was a magnetic solute, too low by a factor of 4.9 in r²SCAN, but within a quarter in three other functionals. The main method differed from 6 less certain values, among them Ru's only two, by a factor of 2.3 on average. We found no measurement for Rh, Ir or a compound.", "host": {"formula": "Ir", "structure": "fcc", "space group": "Fm-3m (225)", "a, b and c in r²SCAN, Å": [3.846, 3.846, 3.846]}, "defects": [{"defect": "As on the Ir site", "the added resistivity in the dilute limit, in µΩ·cm per at.%, as a mean over directions": {"r²SCAN": 4.78, "PBEsol": 4.82, "RPBE": 4.98, "LAK": 4.81}, "the methods' range, as % of their mean": 4, "that resistivity from the small cell, in r²SCAN": {"relaxed": 4.82, "with the host's atoms left on their sites": 4.68, "relaxed, with spin–orbit coupling": 5.58}, "the relaxed defect, in r²SCAN": {"nearest atoms' distances from it, Å (and those of their sites in the perfect crystal)": ["12 Ir at 2.73 (2.72)"], "largest move of a host atom, Å": 0.02, "swelling of the crystal at a fixed number of sites, Å³, from the stress": 1.4, "Bader charge, e": 0.36}, "search": {"starts": 1}, "doubts": ["Some of these results are doubtful; see the notes after them."], "notes_on_the_results": {"doubts": ["Spin–orbit coupling, which these values lack, raises the small cell's by 16%."]}}], "series": ["The resistivity of As in place of an atom in conductors for wiring", "The resistivity of foreign atoms on the Ir site of Ir"], "structures, in r²SCAN": {"crystal": {"primitive vectors, Å": [[0.0, 1.9228, 1.9228], [1.9228, 0.0, 1.9228], [1.9228, 1.9228, 0.0]], "atoms, Å": ["Ir 0 0 0"], "supercell, in primitive vectors": [[6, 0, 0], [0, 6, 0], [0, 0, 6]]}, "As on the Ir site": {"place in the crystal, Å": [0.0, 0.0, 0.0], "nearest atoms, from there": ["As 0 0 0", "Ir 1.932 1.932 0", "Ir -1.932 -1.932 0", "Ir 1.932 0 1.932", "Ir 0 -1.932 1.932", "Ir -1.932 0 -1.932", "Ir 0 1.932 -1.932", "Ir 0 1.932 1.932", "Ir -1.932 0 1.932", "Ir -1.932 1.932 0", "Ir 0 -1.932 -1.932", "Ir 1.932 0 -1.932", "Ir 1.932 -1.932 0", "Ir 0 0 3.835", "Ir 0 3.835 0", "Ir -3.835 0 0", "Ir 3.835 0 0", "Ir 0 -3.835 0", "Ir 0 0 -3.835"]}}, "run_times": ["r²SCAN relaxation of the perfect crystal in our DFT code (1 atoms): 4 s on 8 vCPUs (AMD EPYC).", "r²SCAN relaxations from several starts, without symmetry, in our DFT code (64 atoms): 669 s on 16 vCPUs (AMD EPYC).", "r²SCAN search for lower electronic states in our DFT code (64 atoms): 1,076 s on 16 vCPUs (Intel Xeon).", "PBEsol stresses of the perfect crystal, for its volume, in our DFT code (1 atoms): 7 s on 8 vCPUs (AMD EPYC).", "PBEsol search for lower electronic states in our DFT code (64 atoms): 280 s on 16 vCPUs (Intel Xeon 6975P-C).", "RPBE stresses of the perfect crystal, for its volume, in our DFT code (1 atoms): 7 s on 8 vCPUs (AMD EPYC).", "RPBE search for lower electronic states in our DFT code (64 atoms): 250 s on 16 vCPUs (Intel Xeon).", "r²SCAN relaxation in our DFT code (216 atoms): 201 s on 16 vCPUs (Intel Xeon 6975P-C).", "r²SCAN residual resistivity in our DFT code, 3 runs (64 to 216 atoms): 98 to 1,189 s each on 16 vCPUs (AMD EPYC 9755, Intel Xeon).", "PBEsol residual resistivity in our DFT code (216 atoms): 678 s on 16 vCPUs (Intel Xeon 6975P-C).", "RPBE residual resistivity in our DFT code (216 atoms): 758 s on 16 vCPUs (AMD EPYC 9755).", "LAK stresses of the perfect crystal, for its volume, in our DFT code (1 atoms): 8 s on 8 vCPUs (AMD EPYC).", "LAK residual resistivity in our DFT code (216 atoms): 712 s on 16 vCPUs (Intel Xeon 6975P-C).", "r²SCAN+SOC residual resistivity in our DFT code (64 atoms): 562 s on 16 vCPUs (Intel Xeon 6975P-C).", "r²SCAN single point on the perfect supercell in our DFT code, 2 runs (64 to 216 atoms): 8 to 52 s each on 16 vCPUs (AMD EPYC).", "PBEsol single point on the perfect supercell in our DFT code (216 atoms): 41 s on 16 vCPUs (AMD EPYC).", "RPBE single point on the perfect supercell in our DFT code (216 atoms): 55 s on 16 vCPUs (AMD EPYC).", "r²SCAN stresses of the perfect crystal, for its volume, in our DFT code (1 atoms): 6 s on 8 vCPUs (AMD EPYC)."]}